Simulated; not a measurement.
{"formula": "Zn2InGaO5", "space_group": "Cm", "property": "band gap under pressure", "method": {"name": "r²SCAN, from cells of slightly less and more volume with the shape and atoms relaxed, at 0 K", "program": "dft", "known_error": "In our tests of r²SCAN on nine mostly stiff crystals without moments, the gap's dE/d ln V was on average 1.0 eV from the measured one and its dE/dP 7 meV per GPa, though a soft crystal's error per GPa can be many times that."}, "notes": ["The remaining notes are on the crystal's structure and ground state.", "The gap of an oxide of Zn, Cd, In or tetravalent Sn in r²SCAN is often half the real one."], "caution": "Some of these results are doubtful; see the notes after them.", "values": {"gap_slope_with_pressure_meV_per_GPa": null, "gap_slope_with_log_volume_eV": null, "least_direct_gap_slope_with_log_volume_eV": null, "hydrostatic_bulk_modulus_GPa": 158}, "structure": {"cell": {"a": 17.254, "b": 3.294, "c": 23.09, "beta": 104.48}, "sites": [["Zn", "2a", 0, 0, 0], ["Zn", "2a", 0.0101, 0, 0.3823], ["Zn", "2a", 0.0729, 0, 0.8836], ["Zn", "2a", 0.0871, 0, 0.6122], ["Zn", "2a", 0.151, 0, 0.1157], ["Zn", "2a", 0.3331, 0, 0.0012], ["Zn", "2a", 0.3508, 0, 0.3904], ["Zn", "2a", 0.4236, 0, 0.6093], ["Zn", "2a", 0.4978, 0, 0.4991], ["Zn", "2a", 0.7397, 0, 0.8906], ["Zn", "2a", 0.8137, 0, 0.1154], ["Zn", "2a", 0.8308, 0, 0.4989], ["In", "2a", 0.0774, 0, 0.243], ["In", "2a", 0.2459, 0, 0.7528], ["In", "2a", 0.4133, 0, 0.2495], ["In", "2a", 0.581, 0, 0.7479], ["In", "2a", 0.7502, 0, 0.2532], ["In", "2a", 0.9158, 0, 0.7458], ["Ga", "2a", 0.1634, 0, 0.4987], ["Ga", "2a", 0.4022, 0, 0.8805], ["Ga", "2a", 0.4778, 0, 0.1082], ["Ga", "2a", 0.6657, 0, 0.9994], ["Ga", "2a", 0.6806, 0, 0.3809], ["Ga", "2a", 0.7607, 0, 0.617], ["O", "2a", 0.0308, 0, 0.1027], ["O", "2a", 0.0404, 0, 0.7958], ["O", "2a", 0.0614, 0, 0.5027], ["O", "2a", 0.1118, 0, 0.9985], ["O", "2a", 0.1232, 0, 0.7021], ["O", "2a", 0.1395, 0, 0.4047], ["O", "2a", 0.1781, 0, 0.2043], ["O", "2a", 0.2048, 0, 0.596], ["O", "2a", 0.3087, 0, 0.9034], ["O", "2a", 0.3203, 0, 0.2995], ["O", "2a", 0.3666, 0, 0.0969], ["O", "2a", 0.3754, 0, 0.7968], ["O", "2a", 0.3847, 0, 0.4969], ["O", "2a", 0.4499, 0, 0.0126], ["O", "2a", 0.4531, 0, 0.7006], ["O", "2a", 0.4679, 0, 0.404], ["O", "2a", 0.5065, 0, 0.196], ["O", "2a", 0.5288, 0, 0.595], ["O", "2a", 0.6321, 0, 0.9082], ["O", "2a", 0.6479, 0, 0.2978], ["O", "2a", 0.6952, 0, 0.0893], ["O", "2a", 0.7089, 0, 0.7996], ["O", "2a", 0.7139, 0, 0.5009], ["O", "2a", 0.7707, 0, 0.9937], ["O", "2a", 0.7859, 0, 0.7012], ["O", "2a", 0.7894, 0, 0.4016], ["O", "2a", 0.8417, 0, 0.2033], ["O", "2a", 0.8563, 0, 0.5968], ["O", "2a", 0.9586, 0, 0.9008], ["O", "2a", 0.9883, 0, 0.2938]], "relaxed_in": "r²SCAN", "starting_structure": "a calculated one from the Open Quantum Materials Database"}, "ground_state": {"method": "r²SCAN", "program": "dft", "energy_above_hull_meV_per_atom": 29, "band_gap_eV": 1.16, "magnetic_order": "none"}, "notes_on_the_results": {"notes": ["With 2% less and more volume (steps of 0.02 in ln V), and the shape and atoms relaxed, the pressure changes by +3.32 and −2.99 GPa, which is a bulk modulus of 158 GPa. Each 1% of volume changes a by 0.24%, b by 0.22% and c by 0.52%, and the angles too.", "The r²SCAN gap changes by +42 meV when squeezed and by −28 meV when stretched. Those make no single slope. The squeezed side alone gives a dE/d ln V of −2.11 eV and the stretched side −1.40, and neither counts as a result.", "The least direct gap changes by +51 meV when squeezed and by −36 meV when stretched. Those make no single slope. The squeezed side alone gives a dE/d ln V of −2.53 eV and the stretched side −1.81, and neither counts as a result.", "The remaining notes are on the crystal's structure and ground state.", "Another structure of this formula, one from the Materials Project in space group P6_3/mmc, lies 14 meV per atom below the crystal."]}, "run_times": {"this_property": ["r²SCAN relaxation in a fixed cell, 7 runs (54 atoms, 80 k-points): from 87 s to 4.2 min (both of those: 7 steps) on 16 vCPUs, summing to 16 min.", "r²SCAN single point with band energies, 3 runs (54 atoms, 20 k-points, bands at 27 k-points): 18 to 46 s each on 16 vCPUs, summing to 88 s.", "Together these used 4.6 vCPU-hours."]}}